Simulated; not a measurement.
{"formula": "BiB3O6", "space_group": "Pca2_1", "property": "Bader charges", "method": {"name": "r²SCAN, with Bader's analysis of the density", "program": "our DFT code", "known_error": "In our tests on over 100 crystals, our DFT code's and VASP's mean charges of an element differed by 0.01 e in the median, and by about 0.3 e at most, in perchlorates, where our DFT code's match a calculation with all the electrons."}, "notes": ["Sites are numbered by element in the order of the structure's list, and are given only where an element's atoms differ by 0.05 e or more.", "A Bader charge is not an oxidation state: in a salt it's usually smaller, and in an alloy it also counts how the atoms share the space.", "Our own script averages the atoms' charges, and gives any maximum of the density on a bond between two like atoms of a non-metal or metalloid to those atoms.", "The values leave out spin–orbit coupling.", "The remaining notes are on the crystal's structure and ground state.", "With spin–orbit coupling a gap in r²SCAN is usually too narrow, so it needn't be nearer the real one than the gap without."], "values": {"mean_charges_e": {"Bi": 2.09, "B": 2.44, "O": -1.57}, "charges_of_unlike_sites_e": {"O1": -1.62, "O2": -1.62, "O3": -1.62, "O4": -1.56, "O5": -1.43, "O6": -1.56}, "mean_basin_volumes_Å3": {"Bi": 17.0, "B": 1.2, "O": 11.3}}, "structure": {"cell": {"a": 18.464, "b": 4.461, "c": 4.288}, "sites": [["Bi", "4a", 0.1622, 0.1548, 0], ["B", "4a", 0.0016, 0.8245, 0.0808], ["B", "4a", 0.0723, 0.6717, 0.5529], ["B", "4a", 0.2128, 0.634, 0.5298], ["O", "4a", 0.0181, 0.8722, 0.7263], ["O", "4a", 0.0602, 0.3617, 0.628], ["O", "4a", 0.0679, 0.7365, 0.2231], ["O", "4a", 0.1458, 0.7572, 0.6621], ["O", "4a", 0.2116, 0.3093, 0.5374], ["O", "4a", 0.2244, 0.7466, 0.2114]], "relaxed_in": "r²SCAN", "starting_structure": "a calculated one from the Materials Project"}, "ground_state": {"method": "r²SCAN", "program": "our DFT code", "energy_above_hull_meV_per_atom": 0, "magnetic_order": "none"}, "notes_on_the_results": {"notes": ["The remaining notes are on the crystal's structure and ground state.", "Without spin–orbit coupling, a wide gap in r²SCAN of an oxide of Bi is typically within about 10% of the measured edge of absorption."]}, "run_times": {"this_property": ["Our DFT code, r²SCAN single point with Bader charges (40 atoms, 100 k-points): 40 s on 16 vCPUs (AMD EPYC)."]}}